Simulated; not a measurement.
{"material": "amorphous SiO₂/largely crystalline HfO₂ with an oxide layer of 75% Zr and 25% P", "family": "dipole layers between amorphous silica and largely crystalline hafnia", "design": {"dopant": "P", "codopant": "Zr", "share": 75}, "added_cations_1e14_per_cm2": {"P": 1.81, "Zr": 5.44}, "method": "Learned potentials made this structure. NEP89 quenched the two films, and PET-MAD relaxed them, and then, with every mass set to 25 u, melted the middle of the stack at 5000 K, held it at 3200 K for 4.5 ps, cooled it to 1400 K in 9 ps and then to 100 K, and relaxed it. r²SCAN at 500 eV (PAW, Γ point, dipole correction) then relaxed it for up to 12 steps, towards 0.12 eV/Å. Atoms tagged 0 stayed where the potentials put them, and those tagged 2 moved as one body. The undoped stacks' and crystalline oxides' values were calculated beforehand in the DFT code, with the same PAW files. A threshold shift is the vacuum step of a blank, which is the same stack with a layer of HfO₂, less this stack's. In trials with P alone, no chain of bonds joined the silica to the hafnia in 3 of 16 cells. The shift of such a cell is that of two separate faces with the oxide between them, and not of a bonded gate stack.", "check_against_measurements": "This method missed its check: for six elements, differences between mean shifts were 0.32 V off, where 0.25 was allowed and predicting no change gives 0.44. That supports a large change's direction, and not its size. The other quantities are unchecked. No measured shift was compared for P. No measured shift was compared for Zr.", "limits": "There is no silicon channel, gate metal or fixed charge, and the layer was put at the interface by hand. The potentials have no explicit long-range electrostatics. PET-MAD's energies favour large dipoles more than r²SCAN's do, so it probably exaggerates differences between layers. The slab's free faces can set its gap. The melt's height is fixed by an assumed volume for each oxide, which the added thickness mostly repeats.", "note": "This is one small glass. Its step scatters from glass to glass by 0.6 to 1.2 V, depending on the layer, so only the mean of many is a prediction. A state's shares are as the DFT code divides it among the atoms, and another division would give other shares.", "zero_of_the_shifts": "The blank only adds HfO₂ to HfO₂, which should shift nothing, yet its vacuum step lies 0.26 ± 0.05 V from that of the stack with no layer, for an unknown cause. So the zero of these shifts is unsure by about that much, and those from the blank were mostly more negative than the measured ones. This layer's mean shift is negative from the blank and positive from the stack with no layer, so the calculation doesn't show which way it moves a threshold.", "threshold_shift_of_all_cells_V": {"mean": -0.114, "standard_error": 0.075, "cells": 125, "mean_from_the_stack_with_no_layer": 0.138}, "r2SCAN": {"vacuum_step_hafnia_less_silica_eV": -2.48, "slab_gap_eV": 3.79, "highest_filled_state_shares": {"O": 0.96, "Si": 0.03, "Hf": 0.0, "Zr": 0.01, "P": 0.0}, "lowest_empty_state_shares": {"O": 0.31, "Si": 0.0, "Hf": 0.07, "Zr": 0.62, "P": 0.0}, "threshold_shift_V": 1.309, "largest_force_left_eV_per_angstrom": 0.225, "dopants": {"P": {"effective_coordination_number": 3.9, "oxygen_bond_angstrom": 1.543, "share_of_its_oxygens_on_Si": 0.0, "share_of_its_oxygens_on_Hf": 0.5}, "Zr": {"effective_coordination_number": 4.88, "oxygen_bond_angstrom": 2.065, "share_of_its_oxygens_on_Si": 0.24, "share_of_its_oxygens_on_Hf": 0.56}}, "Si_O_Si_bridges": 44, "oxygens_on_one_Si": 8, "O_O_bonds": 0}, "structure_from_the_learned_potentials": {"cell_angstrom": [10.5, 10.5, 29.0], "elements": "O O O O O Si Si O O O O O O O Si O O Si O O O Si Si Si Si O O Si O O O Si O Si O O O O O O O Si O O O Si O Si O O Si Si O O Si O Si O O Si Si O O O Si O Si O O Si O Si Hf Hf Hf Hf Hf O O O O Hf O O Hf O Hf Hf Hf O O O O Hf O Hf O O O O O O O O O O O O O O O Hf Hf O Hf O Hf O O O Hf O Hf O O O O Hf O Hf O Hf Hf Hf O O O O O O O O O Hf O O O O Zr O O O P O O O O P Zr O Zr Zr O O Zr O O O Zr", "tags": "1110111100111110000111101000101100000110110110000100000100101100011000012121212121222121221112221112222122112112122122121111221111112122122122111111111111111111111111111", "positions_angstrom": [[3.137, 8.727, 12.409], [2.406, 7.529, 10.183], [2.346, 4.508, 9.773], [6.349, 4.383, 5.544], [6.878, 9.212, 8.653], [3.186, 7.318, 11.609], [1.087, 6.443, 13.553], [4.74, 6.944, 11.364], [3.03, 7.819, 5.896], [0.044, 4.913, 8.274], [10.49, 0.357, 9.685], [6.707, 2.872, 15.721], [7.793, 0.65, 10.312], [7.162, 6.429, 12.209], [2.696, 10.133, 11.779], [4.617, 9.996, 6.065], [5.6, 1.878, 5.55], [1.66, 4.864, 8.331], [2.139, 3.711, 7.298], [2.321, 6.298, 12.508], [6.848, 8.757, 11.172], [7.76, 2.304, 10.401], [2.487, 8.824, 9.204], [7.954, 4.515, 5.808], [6.324, 7.191, 11.047], [3.749, 8.804, 8.245], [10.024, 2.492, 7.23], [2.183, 3.877, 5.678], [6.453, 2.85, 9.656], [4.959, 3.397, 7.624], [9.955, 1.882, 12.103], [2.767, 3.115, 10.546], [3.728, 3.622, 5.248], [8.817, 10.15, 5.944], [9.662, 0.844, 5.213], [1.021, 2.878, 5.082], [1.15, 9.013, 8.243], [7.552, 2.788, 11.93], [6.544, 6.772, 9.444], [2.187, 6.271, 7.736], [3.201, 3.28, 12.124], [3.348, 2.08, 13.248], [5.723, 0.973, 8.023], [9.142, 8.798, 9.748], [2.807, 10.085, 10.158], [6.803, 7.678, 8.095], [1.872, 5.429, 5.269], [10.202, 9.527, 8.727], [5.679, 7.827, 6.926], [3.668, 0.752, 12.371], [5.149, 3.364, 5.996], [10.038, 2.383, 5.602], [9.385, 9.998, 7.446], [8.171, 4.303, 7.424], [5.798, 0.552, 6.441], [3.92, 2.325, 9.72], [9.48, 3.697, 8.172], [8.848, 3.365, 5.062], [1.444, 2.224, 10.51], [4.233, 8.568, 6.731], [7.681, 9.556, 10.017], [9.015, 3.03, 9.596], [7.244, 10.468, 6.061], [8.555, 5.945, 5.292], [9.135, 7.288, 6.011], [4.434, 3.249, 16.896], [5.23, 2.331, 8.785], [8.223, 7.359, 7.37], [0.26, 7.228, 6.189], [1.817, 6.752, 6.224], [8.934, 8.699, 5.21], [0.43, 1.101, 11.058], [1.005, 1.324, 23.502], [5.232, 4.993, 19.767], [3.599, 3.075, 22.417], [0.014, 8.408, 19.766], [8.848, 6.575, 22.394], [6.498, 6.63, 19.973], [2.483, 4.823, 22.121], [8.674, 4.554, 14.288], [7.728, 4.826, 22.109], [2.662, 2.96, 18.051], [4.97, 3.079, 23.89], [7.412, 10.069, 23.927], [6.264, 1.323, 23.513], [9.156, 10.027, 20.186], [3.6, 6.576, 22.414], [7.99, 6.501, 18.519], [8.846, 10.074, 22.393], [2.157, 3.072, 23.938], [9.932, 2.572, 15.297], [9.382, 5.028, 18.061], [10.116, 6.65, 12.87], [6.265, 4.824, 23.51], [10.214, 3.074, 23.869], [1.009, 4.822, 23.504], [8.381, 0.601, 14.099], [1.115, 1.126, 17.984], [5.611, 3.096, 20.047], [5.01, 1.331, 21.932], [5.01, 8.325, 21.93], [7.413, 6.575, 23.925], [2.155, 6.575, 23.93], [3.98, 9.993, 20.302], [7.729, 8.324, 22.106], [10.257, 1.328, 21.912], [1.288, 8.6, 17.95], [9.233, 3.093, 20.319], [10.257, 8.328, 21.914], [1.261, 7.698, 14.602], [6.038, 0.858, 17.902], [6.266, 8.322, 23.509], [10.321, 4.6, 15.861], [7.413, 3.076, 23.927], [1.009, 8.326, 23.501], [6.578, 4.945, 18.098], [3.598, 10.078, 22.413], [4.969, 10.078, 23.885], [9.106, 8.292, 18.161], [2.154, 10.075, 23.934], [2.618, 10.228, 18.605], [9.11, 6.601, 20.224], [5.357, 1.15, 19.823], [6.532, 9.862, 19.861], [10.216, 6.576, 23.868], [4.969, 6.576, 23.89], [1.19, 3.225, 19.514], [5.208, 8.296, 19.813], [1.15, 6.583, 19.726], [0.273, 7.849, 16.263], [4.466, 6.425, 16.838], [2.649, 6.705, 18.328], [8.846, 3.075, 22.394], [10.339, 1.381, 19.682], [2.481, 1.327, 22.119], [10.257, 4.823, 21.916], [8.59, 8.604, 14.393], [2.484, 8.328, 22.12], [5.007, 4.829, 21.931], [1.19, 10.105, 20.033], [10.213, 10.08, 23.867], [7.728, 1.324, 22.115], [3.496, 1.575, 19.24], [7.86, 10.162, 18.301], [3.417, 4.753, 18.746], [3.76, 8.472, 18.368], [0.993, 5.056, 14.388], [3.192, 0.908, 16.708], [1.008, 1.463, 15.81], [6.487, 6.48, 15.538], [1.14, 10.494, 12.041], [10.197, 10.064, 15.644], [8.705, 9.966, 15.059], [2.013, 1.815, 14.162], [3.92, 6.658, 20.248], [8.947, 1.234, 18.293], [7.746, 10.06, 16.249], [5.554, 7.484, 16.383], [8.728, 2.552, 13.496], [5.114, 8.717, 15.709], [8.387, 6.535, 13.783], [5.901, 4.508, 16.303], [4.574, 2.2, 14.284], [1.26, 6.174, 16.958], [10.401, 4.741, 19.793], [6.417, 7.832, 17.708], [9.37, 6.501, 15.84], [1.384, 3.368, 16.598], [5.124, 1.481, 16.088]]}, "structure_after_r2SCAN": {"cell_angstrom": [10.5, 10.5, 29.0], "elements": "O O O O O Si Si O O O O O O O Si O O Si O O O Si Si Si Si O O Si O O O Si O Si O O O O O O O Si O O O Si O Si O O Si Si O O Si O Si O O Si Si O O O Si O Si O O Si O Si Hf Hf Hf Hf Hf O O O O Hf O O Hf O Hf Hf Hf O O O O Hf O Hf O O O O O O O O O O O O O O O Hf Hf O Hf O Hf O O O Hf O Hf O O O O Hf O Hf O Hf Hf Hf O O O O O O O O O Hf O O O O Zr O O O P O O O O P Zr O Zr Zr O O Zr O O O Zr", "tags": "1110111100111110000111101000101100000110110110000100000100101100011000012121212121222121221112221112222122112112122122121111221111112122122122111111111111111111111111111", "positions_angstrom": [[3.154, 8.642, 12.347], [2.432, 7.499, 10.114], [2.37, 4.491, 9.755], [6.349, 4.383, 5.544], [6.868, 9.197, 8.684], [3.255, 7.264, 11.495], [1.162, 6.173, 13.201], [4.811, 6.924, 11.296], [3.03, 7.819, 5.896], [0.044, 4.913, 8.274], [10.528, 0.336, 9.696], [7.285, 2.31, 15.16], [7.806, 0.632, 10.32], [7.24, 6.277, 12.032], [2.744, 10.072, 11.736], [4.617, 9.996, 6.065], [5.6, 1.878, 5.55], [1.66, 4.864, 8.331], [2.139, 3.711, 7.298], [2.468, 6.095, 12.263], [6.914, 8.692, 11.182], [7.779, 2.289, 10.391], [2.477, 8.811, 9.169], [7.954, 4.515, 5.808], [6.38, 7.145, 10.97], [3.749, 8.804, 8.245], [10.024, 2.492, 7.23], [2.183, 3.877, 5.678], [6.446, 2.824, 9.679], [4.959, 3.397, 7.624], [9.976, 1.865, 12.03], [2.826, 3.096, 10.492], [3.728, 3.622, 5.248], [8.817, 10.15, 5.944], [9.662, 0.844, 5.213], [1.021, 2.878, 5.082], [1.15, 9.013, 8.243], [7.57, 2.77, 11.928], [6.57, 6.723, 9.392], [2.187, 6.271, 7.736], [3.433, 3.239, 12.019], [3.668, 1.996, 13.058], [5.723, 0.973, 8.023], [9.159, 8.785, 9.75], [2.768, 10.062, 10.126], [6.803, 7.678, 8.095], [1.872, 5.429, 5.269], [10.202, 9.527, 8.727], [5.679, 7.827, 6.926], [3.844, 0.633, 12.205], [5.149, 3.364, 5.996], [10.038, 2.383, 5.602], [9.385, 9.998, 7.446], [8.171, 4.303, 7.424], [5.798, 0.552, 6.441], [3.903, 2.258, 9.638], [9.48, 3.697, 8.172], [8.848, 3.365, 5.062], [1.507, 2.211, 10.563], [4.233, 8.568, 6.731], [7.703, 9.541, 10.025], [9.019, 3.025, 9.59], [7.244, 10.468, 6.061], [8.555, 5.945, 5.292], [9.135, 7.288, 6.011], [5.129, 2.948, 16.44], [5.243, 2.325, 8.769], [8.223, 7.359, 7.37], [0.26, 7.228, 6.189], [1.817, 6.752, 6.224], [8.934, 8.699, 5.21], [0.487, 1.076, 11.059], [1.639, 1.11, 23.001], [5.804, 4.782, 19.16], [4.233, 2.86, 21.916], [0.583, 8.204, 19.296], [9.482, 6.36, 21.893], [7.091, 6.376, 19.402], [3.117, 4.609, 21.62], [8.494, 4.415, 14.322], [8.362, 4.611, 21.608], [3.306, 2.724, 17.499], [5.604, 2.864, 23.389], [8.046, 9.855, 23.426], [6.898, 1.109, 23.012], [9.734, 9.836, 19.714], [4.234, 6.362, 21.913], [8.582, 6.256, 17.928], [9.48, 9.86, 21.892], [2.79, 2.858, 23.437], [10.176, 2.47, 15.07], [9.898, 4.658, 17.713], [10.188, 6.286, 12.526], [6.899, 4.61, 23.009], [10.848, 2.86, 23.368], [1.643, 4.608, 23.003], [8.692, 0.286, 13.68], [1.666, 0.895, 17.496], [6.146, 2.908, 19.533], [5.643, 1.116, 21.43], [5.644, 8.11, 21.429], [8.047, 6.36, 23.424], [2.789, 6.361, 23.43], [4.575, 9.784, 19.81], [8.363, 8.11, 21.605], [10.891, 1.114, 21.411], [1.804, 8.396, 17.474], [9.855, 2.877, 19.848], [10.891, 8.114, 21.413], [1.326, 7.456, 14.197], [6.594, 0.667, 17.471], [6.9, 8.108, 23.008], [10.701, 4.394, 15.716], [8.047, 2.861, 23.426], [1.642, 8.111, 23.0], [7.124, 4.738, 17.428], [4.232, 9.863, 21.912], [5.603, 9.863, 23.384], [9.635, 8.145, 17.702], [2.788, 9.861, 23.433], [3.186, 10.017, 18.139], [9.708, 6.404, 19.686], [5.889, 0.958, 19.34], [7.102, 9.659, 19.411], [10.85, 6.361, 23.367], [5.603, 6.362, 23.389], [1.806, 2.983, 19.044], [5.801, 8.067, 19.304], [1.748, 6.388, 19.283], [0.572, 7.655, 15.95], [4.837, 6.333, 16.38], [3.184, 6.51, 17.801], [9.48, 2.861, 21.893], [10.945, 1.2, 19.211], [3.115, 1.113, 21.618], [10.891, 4.609, 21.415], [8.973, 8.318, 14.113], [3.118, 8.114, 21.619], [5.641, 4.615, 21.43], [1.758, 9.903, 19.571], [10.847, 9.866, 23.366], [8.362, 1.11, 21.614], [4.009, 1.388, 18.82], [8.426, 9.988, 17.892], [3.949, 4.546, 18.188], [4.28, 8.271, 17.929], [1.079, 4.806, 14.051], [3.818, 0.619, 16.363], [1.213, 1.302, 15.492], [6.794, 6.34, 15.027], [1.217, 10.496, 12.078], [10.528, 9.869, 15.272], [9.056, 9.725, 14.68], [2.367, 1.732, 14.012], [4.526, 6.424, 19.729], [9.55, 1.037, 17.8], [8.1, 9.847, 15.868], [5.953, 7.34, 15.933], [8.707, 2.378, 13.47], [5.57, 8.629, 15.3], [8.496, 6.346, 13.53], [6.596, 4.124, 15.619], [4.983, 2.061, 13.981], [1.63, 5.974, 16.555], [11.071, 4.531, 19.346], [6.882, 7.614, 17.22], [9.584, 6.287, 15.804], [1.784, 3.186, 16.283], [5.66, 1.018, 15.624]]}, "run_times": ["melt and quench of 2 cells with the learned potential PET-MAD, 64 runs (169 atoms): 2,249 to 5,240 s each on 4 vCPUs (AMD EPYC, Intel Xeon).", "r²SCAN relaxation, 126 runs (169 atoms): 118 to 813 s each on 16 vCPUs (AMD EPYC, Intel Xeon).", "HSE06 single point, 3 runs (169 atoms): 500 to 731 s each on 16 vCPUs (AMD EPYC)."]}